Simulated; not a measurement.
{"formula": "LaWB4", "space_group": "Pbam", "property": "electric field gradients and quadrupole couplings", "method": {"name": "r²SCAN", "program": "dft", "known_error": "In our tests on 74 crystals, 83 quadrupole couplings of various elements lay typically 10% from the measured ones, and within 25% four times in five, though small ones can be far off."}, "notes": ["The gradients are for atoms at rest. Vzz is the tensor's principal value of largest size. A coupling is the size of eQVzz/h, for the isotope's tabulated quadrupole moment Q (Stone, IAEA, INDC(NDS)-0833, 2021). A site's number counts its element's sites in the structure's order.", "Spin–orbit coupling is left out, which can move the gradients at and beside W. In our tests it moved some heavy elements' by next to nothing, and Bi's in Bi₂Se₃ by over half.", "We haven't compared a gradient at W with measurement, so the known error doesn't cover it.", "The remaining notes are on the crystal's structure and ground state.", "In an intermetallic compound, boride, carbide or silicide of a transition metal, the gap in r²SCAN can be too wide as well as too narrow."], "caution": "Some of these results are doubtful; see the notes after them.", "values": {"sites": {"La": {"Vzz_1e21_V_per_m2": -5.73, "asymmetry": 0.54, "isotope": "139La", "quadrupole_coupling_size_MHz": 28.5, "highest_NQR_line_MHz": 5.93}, "W": {"Vzz_1e21_V_per_m2": -6.04, "asymmetry": 0.56}, "B1": {"Vzz_1e21_V_per_m2": -0.34, "asymmetry": 0.97, "Vzz_axis": "towards a neighbouring B", "isotope": "11B", "quadrupole_coupling_size_MHz": 0.329, "highest_NQR_line_MHz": 0.188}, "B2": {"Vzz_1e21_V_per_m2": 0.42, "asymmetry": 0.29, "Vzz_axis": "along c", "isotope": "11B", "quadrupole_coupling_size_MHz": 0.413, "highest_NQR_line_MHz": 0.209}, "B3": {"Vzz_1e21_V_per_m2": -0.33, "asymmetry": 1.0, "isotope": "11B", "quadrupole_coupling_size_MHz": 0.32, "highest_NQR_line_MHz": 0.185}, "B4": {"Vzz_1e21_V_per_m2": 0.27, "asymmetry": 0.98, "isotope": "11B", "quadrupole_coupling_size_MHz": 0.266, "highest_NQR_line_MHz": 0.153}}}, "structure": {"cell": {"a": 6.187, "b": 11.986, "c": 3.75}, "sites": [["La", "4g", 0.1238, 0.1507, 0], ["W", "4g", 0.1256, 0.4182, 0], ["B", "4h", 0.0238, 0.6878, 0.5], ["B", "4h", 0.1109, 0.5452, 0.5], ["B", "4h", 0.1418, 0.9674, 0.5], ["B", "4h", 0.224, 0.8182, 0.5]], "relaxed_in": "r²SCAN", "starting_structure": "a calculated one from the Alexandria database"}, "ground_state": {"method": "r²SCAN", "program": "dft", "energy_above_hull_meV_per_atom": 34, "magnetic_order": "none"}, "notes_on_the_results": {"notes": ["By Löwdin's projections, B1's p orbital along the axis of Vzz holds 0.84 electrons, and the two across it 0.84 each on average; B2's p orbital along the axis of Vzz holds 0.88 electrons, and the two across it 0.85 each on average; B3's p orbital along the axis of Vzz holds 0.85 electrons, and the two across it 0.84 each on average. These counts move charge from anions to cations, so they compare only between sites with like neighbours, and to about 0.03 electron. In our tests an imbalance of under 0.2 electron followed the gradient poorly.", "Where the asymmetry is near 1, Vzz's sign and axis say little."]}, "run_times": {"this_property": ["r²SCAN single point with electric field gradients (24 atoms, 150 k-points): 8 s on 16 vCPUs (AMD EPYC).", "r²SCAN single point (24 atoms, 150 k-points): 11 s on 16 vCPUs (AMD EPYC).", "Together these used 5.1 vCPU-minutes."]}}